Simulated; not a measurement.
{"formula": "Sr2CaAl", "space_group": "P4/mmm", "property": "plasma frequency and Fermi velocity", "method": {"name": "r²SCAN", "program": "The DFT code and BoltzTraP2 26.3.1", "known_error": "In our tests on 28 metals, its plasma frequencies missed the measured ones by 13% in the median and were mostly too high, most of all in the magnets Fe and FeSn, at 1.7 and 2.6 times the measured."}, "notes": ["BoltzTraP2 interpolated the bands from 140 irreducible k-points. The sums over the Fermi surface are at 300 K, without spin–orbit coupling. The plasma frequency is Drude's, unscreened. All electrons are taken to have one mean free path λ, which isn't calculated. Correlations that make electrons heavier are left out."], "values": {"plasma_frequency_eV": 3.34, "rms_fermi_velocity_1e5_m_per_s": 4.57, "resistivity_times_mean_free_path_1e-16_ohm_m2": 22.3, "lowest_plasma_frequency_eV": 3.23, "highest_plasma_frequency_eV": 3.54, "resistivity_times_mean_free_path_along_best_axis_1e-16_ohm_m2": 19.4, "resistivity_times_mean_free_path_along_worst_axis_1e-16_ohm_m2": 24.1}, "structure": {"cell": {"a": 3.993, "c": 10.017}, "sites": [["Sr", "2g", 0, 0, 0.3085], ["Ca", "1c", 0.5, 0.5, 0], ["Al", "1d", 0.5, 0.5, 0.5]], "relaxed_in": "r²SCAN", "starting_structure": "a calculated one from the Alexandria database"}, "ground_state": {"method": "r²SCAN", "program": "dft", "energy_above_hull_meV_per_atom": 80, "magnetic_order": "none"}, "notes_on_the_results": {"notes": ["The plasma frequency is 3.23 eV in the ab plane and 3.54 along c, with a root mean square of 3.34. On their own k-mesh, these sums have 0.81 states per eV and atom at the Fermi level.", "The resistivity times λ is 24.1 × 10⁻¹⁶ Ω m² in the ab plane and 19.4 along c, with a harmonic mean of 22.3."]}, "run_times": {"this_property": ["r²SCAN single point with band energies, 3 runs (4 atoms, 294 k-points): from 10 s (bands at 140 k-points) to 21 s (bands at 320 k-points) on 4 vCPUs (Intel Xeon), summing to 47 s.", "BoltzTraP2, band interpolation and Boltzmann transport, 2 runs (4 atoms, 4 bands): 3 s (56 irreducible k-points) and 4 s (140 irreducible k-points) on 4 vCPUs (AMD EPYC).", "Together these used 3.6 vCPU-minutes."]}}